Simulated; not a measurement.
{"formula": "Cs4Ag3NpBr12", "space_group": "Im-3m", "property": "plasma frequency and Fermi velocity", "method": {"name": "r²SCAN+U (U = 1 eV on Np)", "program": "The DFT code and BoltzTraP2 26.3.1", "known_error": "In our tests on 28 metals, its plasma frequencies missed the measured ones by 13% in the median and were mostly too high, most of all in the magnets Fe and FeSn, at 1.7 and 2.6 times the measured."}, "notes": ["BoltzTraP2 interpolated the bands from 20 irreducible k-points. The sums over the Fermi surface are at 300 K, without spin–orbit coupling. The plasma frequency is Drude's, unscreened. All electrons are taken to have one mean free path λ, which isn't calculated. Correlations that make electrons heavier are left out.", "In reality an actinide's 5f bands are much changed by spin–orbit coupling and by correlation, which are left out, so these figures are only a rough guide wherever those bands reach the Fermi level.", "These figures depend on the U, and this method can leave a real Mott insulator metallic.", "These are the figures of the magnetic order that is given, and can change much with that order.", "The remaining notes are on the crystal's structure and ground state.", "The ground state's moments on neptunium are the spins alone, without the orbital moments that spin–orbit coupling brings. The real moments on neptunium, and their order, may be quite different, or they may vanish.", "r²SCAN+U can choose the wrong magnetic order, or give one to a crystal that really has none."], "caution": "The crystal's structure or ground state is in some doubt; see the notes after the results.", "values": {"plasma_frequency_eV": 1.32, "rms_fermi_velocity_1e5_m_per_s": 3.54, "resistivity_times_mean_free_path_1e-16_ohm_m2": 102, "spin_polarisation_of_current_percent": 4}, "structure": {"cell": {"a": 11.169}, "sites": [["Cs", "8c", 0.25, 0.25, 0.25], ["Ag", "6b", 0, 0.5, 0.5], ["Np", "2a", 0, 0, 0], ["Br", "12d", 0.25, 0, 0.5], ["Br", "12e", 0.2454, 0, 0]], "relaxed_in": "r²SCAN+U (U = 1 eV on Np)", "starting_structure": "a calculated one from the Alexandria database"}, "ground_state": {"method": "r²SCAN+U", "program": "dft", "energy_above_hull_meV_per_atom": 19, "magnetic_order": "ferromagnetic", "kind_of_order_is_decided_in_this_method": false}, "notes_on_the_results": {"notes": ["The mean plasma frequency is 0.95 eV for the majority spin and 0.92 eV for the minority spin, which add in squares. In these sums the two spins have 0.09 and 0.09 states per eV and atom, with root-mean-square velocities of 3.63 and 3.46 × 10⁵ m/s. With one relaxation time, the current's spin polarisation is 4%, in favour of the majority spin.", "The remaining notes are on the crystal's structure and ground state.", "The magnetic order is undecided, since the lowest states are too close to rank with confidence.", "The crystal comes out as a metal with its U, which suits insulators: a U favours moments, and an order of charges or orbitals that would open a gap can be missed."]}, "run_times": {"this_property": ["r²SCAN+U single point with band energies, 3 runs (20 atoms, 6×6×6 k-mesh, spin-polarised): from 94 s (bands at 20 k-points) to 5.3 min (bands at 320 k-points) on 16 vCPUs (Intel Xeon), summing to 9.7 min.", "BoltzTraP2, band interpolation and Boltzmann transport, 2 runs (20 atoms, 4 bands): 2 s (20 irreducible k-points) and 3 s (10 irreducible k-points) on 4 vCPUs (AMD EPYC).", "Together these used 2.6 vCPU-hours."]}}